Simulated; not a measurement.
{"formula": "BaMgGe", "space_group": "P6_3/mmc", "property": "orbital make-up of the electronic states", "method": {"name": "r²SCAN, with Löwdin's projections of the states", "program": "our DFT code", "known_error": "In our tests on 61 crystals, our DFT code and VASP agreed within 0.05 eV on a centre and 1 point on a share nine times in ten, but another choice of orbitals often changes a share by 10 to 60% of itself, and typically moves a centre by 0.1 eV, or by 0.3 for an early metal's d and 0.7 for a metal's p."}, "notes": ["Our DFT code projects the states on free atoms' orbitals, made orthogonal by Löwdin's method, and our own script averages over energy, so counts and shares are approximate.", "A shell's centre is the mean energy of the middle 80% of its filled states, over all its element's atoms, and its marks are the means around their 10% and 90% points. Its count includes its share of the bonds, so a formally empty shell has one too.", "Energies are from the valence-band top, and states are counted down to −17 eV. A shell may have gaps between its marks, so its centre is a mean and needn't be a level. Weight in a distant band can pull a mark far out, and the centre too.", "The shares of the highest filled and the lowest empty state are means over any states that are degenerate with them. Those within 0.3 eV can differ, since a flatter band nearby can outweigh that state.", "The rest of the states lies in shells that aren't named, such as most elements' outer s, or in no orbital, as between the atoms. Most metals' empty p shells aren't projected on, so their neighbours' counts and shares take in part of that weight.", "The empty d shell of Ba is projected on for the shares, and not for the counts.", "The d shell of Ba is wide enough to take in part of the neighbours' states, so its weight in the filled states can be too high.", "These states are calculated without spin–orbit coupling, which would split Ba 5p."], "caution": "The crystal's structure or ground state is in some doubt; see the notes after the results.", "values": {"filled_shells": {"Ba 5p": {"electrons_per_atom": 6.0, "centre_eV": -13.92, "lower_mark_eV": -14.0, "upper_mark_eV": -13.8}, "Ge 4s": {"electrons_per_atom": 1.7, "centre_eV": -7.81, "lower_mark_eV": -8.1, "upper_mark_eV": -6.2}, "Ge 4p": {"electrons_per_atom": 4.4, "centre_eV": -1.46, "lower_mark_eV": -3.2, "upper_mark_eV": -0.7}}, "shares_within_0.3_eV_of_the_valence_band_top_percent": {"Ge 4p": 84, "Ba 5d": 9, "the rest": 6}, "shares_within_0.3_eV_of_the_conduction_band_bottom_percent": {"Ba 5d": 76, "Ge 4p": 8, "the rest": 15}, "shares_of_the_highest_filled_state_percent": {"Ge 4p": 94, "the rest": 6}, "shares_of_the_lowest_empty_state_percent": {"Ba 5d": 77, "Ge 4p": 7, "Ge 4s": 1, "the rest": 15}}, "structure": {"cell": {"a": 4.722, "c": 9.612}, "sites": [["Ba", "2a", 0, 0, 0], ["Mg", "2c", "1/3", "2/3", 0.25], ["Ge", "2d", "1/3", "2/3", 0.75]], "relaxed_in": "r²SCAN", "starting_structure": "a calculated one from the Alexandria database"}, "ground_state": {"method": "r²SCAN", "program": "our DFT code", "energy_above_hull_meV_per_atom": 89, "magnetic_order": "none"}, "notes_on_the_results": {"notes": ["The highest energy at which Ba 5p holds most of the states is −13.80 eV, and the next band begins 5.20 eV above that.", "The remaining notes are on the crystal's structure and ground state.", "The crystal lies 89 meV per atom above another structure of this formula, a measured one (COD 9008328) in space group P4/nmm.", "In r²SCAN, a gap as narrow as this crystal's is often half the real one, or less."]}, "run_times": {"this_property": ["Our DFT code, r²SCAN single point with density of states, 2 runs (6 atoms, 147 k-points, 1,176-point k-mesh for the density of states): 35 s each on 4 vCPUs (Intel Xeon).", "Of these, the runs added for the analysis of the shells (methods run: r²SCAN) used 2.3 vCPU-minutes.", "Of these, the runs added for the analysis of the band edges (methods run: r²SCAN) used 2.3 vCPU-minutes.", "A calculation may also rest on runs that weren't added for it."]}}